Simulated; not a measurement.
{"material": "amorphous B₀.₇Ga₀.₃O₁.₅ on monolayer MoS₂", "family": "amorphous insulators on monolayer channels", "design": {"channel": "MoS2", "host": "B", "guest": "Ga", "share": 0.3, "nitrogen": 0}, "what": "one periodic stack of amorphous B₀.₇Ga₀.₃O₁.₅ and monolayer MoS₂, with two interfaces", "formula": "Ga17Mo12B39H8O88S24", "method": "A stack is periodic, with one perfect trigonal prismatic sheet of 12 formula units between the two faces of a film of the insulator. The film was melted and quenched alone by the learned potential PET-MAD, with every mass set to 25 u, and four hydrogens on each face, which extra anions balance (two H₂O in an oxide). Restraints kept it within 21 Å, the anions apart, and each hydrogen on an anion near its face. That potential, with D3's dispersion, laid the sheet on the film and set the stack's height. Then r²SCAN+rVV10 relaxed its atoms for up to about eight steps at Γ, and r²SCAN at one other k-point lined up the sheet and the film's middle by the potentials at their atoms. The insulator's edges are medians over 6 cells of the glass alone, which PET-MAD quenched and r²SCAN relaxed. They are from PBE0 with 1/ε∞ of exact exchange, in one snapshot of PET-MAD's zero-point and 300 K vibrations. The sheet is cut from the 2H crystal, as r²SCAN+rVV10 relaxes that. Its edges are the free sheet's in HSE06, each moved as spin–orbit coupling moves r²SCAN's. The code is our DFT code, but for the crystal, the spin–orbit shifts and the glass's ε∞, which are VASP's.", "check_against_measurements": {"summary": "This method failed its check, against 20 barriers for holes by photoemission on MoS₂ and WS₂ of one or more layers. A change of insulator was 1.31 eV off (root mean square), where 0.5 was allowed and predicting no change gives 1.28. The values were 1.0 eV off, and the worst, one each of TiO₂ and ZnO, 2.5 eV. Three changes of channel on silica were 0.95 eV off, against 0.57. Six conduction edges by internal photoemission were from 0.4 eV too low to 1.4 eV too high. These figures are from before hydrogen was tethered to the anions in the melt. The channel's gap, which the barrier for electrons subtracts, is unchecked, as are the density, the permittivity and the bonds.", "properties": {}}, "caveats": ["The barriers rest on the dipoles of the film's faces, which the potential and the assumed amount of hydrogen set, and the standard errors leave that out. The potential feels no long-range field, and nothing keeps a film unpolarised. So a stack's barriers are for the film's middle, between faces whose own can differ by 2 eV. An insulator that is grown on a sheet may meet it quite differently, and its screening of the sheet's gap isn't included.", "A stack has a gap if r²SCAN gives it over 0.3 eV at its one k-point. The others are averaged in, and the mean is unsound if they are the majority.", "By our own rule, a cell is partly crystallised if its cations' strongest Bragg peak is over half a perfect crystal's. Glassy ones have 0.15 to 0.4 of it, and some lie between.", "The hybrid's gaps of these glasses can miss those of real films by about 2 eV either way. Silica's is 9.9 eV against a measured 8.9 (Afanas'ev and Stesmans, 2000).", "The quick quench leaves defects in some films, such as molecules of water, or silicon with under four anions."], "this_stack": {"electron_barrier_ev": 2.183, "hole_barrier_ev": 3.733, "r2scan_gap_at_one_k_point_ev": 2.137}, "mean_of_all_stacks": {"electron_barrier_ev": 2.111, "hole_barrier_ev": 3.804, "percent_with_a_gap": 93.75}, "partly_crystallised": false, "strongest_bragg_peak_of_the_cations": 0.161, "closest_pair_across_without_hydrogen": {"atoms": "S–B", "angstrom": 2.95}, "hydrogens_on_no_anion": 0, "oxygens_with_two_or_more_hydrogens": 0, "quench_ps": 15.6, "structure_from_learned_potential": {"lattice_angstrom": [[11.0, 0.0, 0.0], [-5.5, 9.526, 0.0], [0.0, 0.0, 26.455]], "sites_fractional": [["Mo", 0.161, 0.6572, 0.0713], ["S", 0.8286, 0.3261, 0.012], ["S", 0.8282, 0.325, 0.1295], ["Mo", 0.329, 0.9929, 0.0705], ["S", 0.9939, 0.6579, 0.0134], ["S", 0.9943, 0.6589, 0.1301], ["Mo", 0.1621, 0.1597, 0.0702], ["S", 0.8282, 0.8255, 0.0121], ["S", 0.8276, 0.8257, 0.1297], ["Mo", 0.3289, 0.4925, 0.0704], ["S", 0.9949, 0.1592, 0.0117], ["S", 0.996, 0.1597, 0.1292], ["Mo", 0.4973, 0.8254, 0.0708], ["S", 0.1617, 0.4925, 0.0118], ["S", 0.1622, 0.4915, 0.1296], ["Mo", 0.4957, 0.326, 0.0702], ["S", 0.1612, 0.9916, 0.0117], ["S", 0.1622, 0.9941, 0.1291], ["Mo", 0.6614, 0.6581, 0.0707], ["S", 0.3291, 0.3264, 0.0114], ["S", 0.3289, 0.3259, 0.129], ["Mo", 0.8284, 0.9925, 0.0707], ["S", 0.496, 0.6592, 0.0117], ["S", 0.4953, 0.6583, 0.1295], ["Mo", 0.6621, 0.1585, 0.0704], ["S", 0.3286, 0.8243, 0.0132], ["S", 0.3298, 0.8253, 0.1286], ["Mo", 0.8269, 0.4913, 0.0712], ["S", 0.4958, 0.159, 0.0114], ["S", 0.4958, 0.1597, 0.1291], ["Mo", 0.9945, 0.8257, 0.0711], ["S", 0.6626, 0.4926, 0.0118], ["S", 0.6605, 0.4916, 0.1297], ["Mo", 0.9953, 0.3257, 0.0706], ["S", 0.6625, 0.9919, 0.0119], ["S", 0.6625, 0.993, 0.1295], ["O", 0.9912, 0.5121, 0.319], ["B", 0.97, 0.3384, 0.54], ["O", 0.1534, 0.3306, 0.7843], ["B", 0.6127, 0.0207, 0.8427], ["O", 0.9731, 0.2219, 0.5616], ["B", 0.9889, 0.6931, 0.9032], ["B", 0.6722, 0.8529, 0.6391], ["O", 0.8475, 0.5551, 0.5936], ["O", 0.4095, 0.0491, 0.6317], ["O", 0.6014, 0.4289, 0.7118], ["O", 0.3013, 0.825, 0.8008], ["B", 0.7786, 0.7521, 0.3873], ["B", 0.9548, 0.17, 0.6081], ["O", 0.6425, 0.4217, 0.4055], ["O", 0.954, 0.424, 0.5783], ["B", 0.8183, 0.4048, 0.5932], ["B", 0.1944, 0.5353, 0.645], ["O", 0.2346, 0.8944, 0.4076], ["O", 0.2075, 0.2285, 0.4927], ["Ga", 0.0452, 0.6224, 0.5963], ["O", 0.1233, 0.9124, 0.506], ["O", 0.7437, 0.0567, 0.8117], ["O", 0.2134, 0.4547, 0.6788], ["O", 0.2184, 0.4389, 0.312], ["B", 0.1048, 0.8761, 0.7191], ["O", 0.1579, 0.1145, 0.4083], ["O", 0.2894, 0.9322, 0.235], ["O", 0.7726, 0.3164, 0.3353], ["O", 0.8544, 0.2867, 0.5023], ["B", 0.4685, 0.0959, 0.5009], ["O", 0.1962, 0.0455, 0.6229], ["O", 0.092, 0.4218, 0.5074], ["O", 0.3817, 0.4272, 0.6286], ["B", 0.2799, 0.4264, 0.8051], ["O", 0.274, 0.7172, 0.3701], ["O", 0.7062, 0.3083, 0.563], ["O", 0.1947, 0.2269, 0.6715], ["O", 0.9238, 0.3713, 0.806], ["Ga", 0.8235, 0.9954, 0.4448], ["B", 0.7428, 0.8628, 0.5488], ["B", 0.7049, 0.9119, 0.8069], ["B", 0.4449, 0.1605, 0.5993], ["O", 0.1752, 0.1257, 0.7715], ["B", 0.3751, 0.9686, 0.8085], ["O", 0.3025, 0.0395, 0.8097], ["B", 0.2666, 0.8378, 0.2725], ["O", 0.4544, 0.239, 0.3624], ["O", 0.4274, 0.2351, 0.7566], ["B", 0.4648, 0.4396, 0.8631], ["O", 0.8764, 0.6902, 0.9003], ["O", 0.3301, 0.5639, 0.8004], ["B", 0.3266, 0.4536, 0.4126], ["B", 0.2772, 0.0059, 0.6506], ["O", 0.0249, 0.2059, 0.3354], ["O", 0.4375, 0.6781, 0.5288], ["B", 0.1309, 0.1192, 0.6391], ["O", 0.7451, 0.6676, 0.4289], ["Ga", 0.7435, 0.3983, 0.7146], ["O", 0.4903, 0.2885, 0.6206], ["O", 0.7081, 0.9131, 0.5898], ["O", 0.793, 0.7754, 0.5481], ["O", 0.6816, 0.5997, 0.2613], ["O", 0.6417, 0.0645, 0.892], ["B", 0.6524, 0.589, 0.3116], ["Ga", 0.451, 0.6097, 0.5947], ["O", 0.7114, 0.9099, 0.5019], ["O", 0.3856, 0.1208, 0.465], ["O", 0.3726, 0.5927, 0.41], ["O", 0.3292, 0.7076, 0.9004], ["Ga", 0.6227, 0.2392, 0.3732], ["O", 0.3777, 0.4049, 0.7192], ["O", 0.7666, 0.8548, 0.7825], ["B", 0.7067, 0.5301, 0.4408], ["B", 0.5739, 0.9784, 0.4043], ["B", 0.9679, 0.4989, 0.7835], ["B", 0.1553, 0.297, 0.3159], ["O", 0.6126, 0.1677, 0.4902], ["O", 0.2321, 0.9272, 0.6932], ["O", 0.1571, 0.7043, 0.5431], ["O", 0.3173, 0.9164, 0.9037], ["O", 0.1168, 0.5994, 0.6548], ["B", 0.5092, 0.3932, 0.3758], ["O", 0.1875, 0.355, 0.4234], ["B", 0.4664, 0.3559, 0.7282], ["O", 0.4911, 0.8389, 0.4241], ["O", 0.4183, 0.9431, 0.5069], ["B", 0.3049, 0.1405, 0.7792], ["O", 0.0905, 0.8012, 0.7618], ["B", 0.724, 0.2584, 0.5178], ["O", 0.5159, 0.5817, 0.8764], ["O", 0.5833, 0.8541, 0.8363], ["B", 0.4817, 0.403, 0.608], ["B", 0.2538, 0.7721, 0.9027], ["B", 0.8209, 0.2565, 0.6676], ["O", 0.9409, 0.4167, 0.4024], ["O", 0.8918, 0.2013, 0.6475], ["O", 0.895, 0.5228, 0.7473], ["O", 0.5616, 0.5103, 0.5749], ["O", 0.4177, 0.1427, 0.5482], ["O", 0.26, 0.8887, 0.3202], ["O", 0.7904, 0.3554, 0.6474], ["Ga", 0.8663, 0.2128, 0.7725], ["O", 0.9877, 0.1602, 0.4493], ["O", 0.0938, 0.6097, 0.8005], ["O", 0.5399, 0.3811, 0.8793], ["Ga", 0.3163, 0.0934, 0.4005], ["O", 0.7125, 0.0458, 0.4119], ["O", 0.2324, 0.2342, 0.3011], ["B", 0.904, 0.4132, 0.3521], ["B", 0.255, 0.8334, 0.3659], ["O", 0.2587, 0.6893, 0.4603], ["O", 0.7314, 0.5021, 0.488], ["O", 0.7491, 0.9254, 0.679], ["O", 0.4152, 0.4034, 0.4091], ["Ga", 0.8714, 0.9339, 0.7249], ["Ga", 0.0075, 0.3412, 0.4442], ["Ga", 0.0216, 0.0442, 0.3535], ["O", 0.3449, 0.3709, 0.836], ["O", 0.7358, 0.7092, 0.3401], ["B", 0.1435, 0.2093, 0.4453], ["O", 0.5142, 0.0472, 0.3829], ["O", 0.0031, 0.8987, 0.7015], ["Ga", 0.2399, 0.0949, 0.5123], ["O", 0.0252, 0.9209, 0.3113], ["O", 0.7704, 0.2323, 0.7172], ["O", 0.2513, 0.7101, 0.2644], ["O", 0.5535, 0.7275, 0.6437], ["B", 0.2876, 0.3771, 0.6761], ["O", 0.2582, 0.5578, 0.5967], ["O", 0.5155, 0.0387, 0.8152], ["O", 0.9685, 0.1288, 0.7503], ["B", 0.108, 0.1989, 0.7672], ["O", 0.8632, 0.8984, 0.3964], ["Ga", 0.422, 0.6879, 0.8485], ["Ga", 0.5165, 0.8486, 0.4958], ["O", 0.0052, 0.0804, 0.6172], ["O", 0.5435, 0.4693, 0.3298], ["Ga", 0.221, 0.8316, 0.4847], ["Ga", 0.2371, 0.5947, 0.5256], ["Ga", 0.1737, 0.5735, 0.3117], ["O", 0.1068, 0.6925, 0.905], ["B", 0.3384, 0.6979, 0.4157], ["B", 0.1606, 0.7455, 0.7856], ["Ga", 0.7422, 0.5923, 0.5461], ["H", 0.1025, 0.9699, 0.2881], ["H", 0.2929, 0.8942, 0.2026], ["H", 0.3295, 0.3004, 0.2939], ["H", 0.7663, 0.6869, 0.2543], ["H", 0.5609, 0.0569, 0.9092], ["H", 0.609, 0.626, 0.8913], ["H", 0.5066, 0.2876, 0.8666], ["H", 0.2527, 0.9514, 0.9045]]}, "structure_after_r2scan": {"lattice_angstrom": [[11.0, 0.0, 0.0], [-5.5, 9.526, 0.0], [0.0, 0.0, 26.455]], "sites_fractional": [["Mo", 0.1301, 0.6203, 0.077], ["S", 0.7979, 0.2882, 0.0175], ["S", 0.7976, 0.2873, 0.1357], ["Mo", 0.298, 0.9551, 0.0763], ["S", 0.9632, 0.6198, 0.0183], ["S", 0.9637, 0.6212, 0.136], ["Mo", 0.1312, 0.1216, 0.076], ["S", 0.7974, 0.7878, 0.0176], ["S", 0.798, 0.7881, 0.1357], ["Mo", 0.2978, 0.455, 0.0765], ["S", 0.964, 0.1215, 0.0173], ["S", 0.9651, 0.1214, 0.1354], ["Mo", 0.4655, 0.7879, 0.0766], ["S", 0.1309, 0.455, 0.0175], ["S", 0.131, 0.454, 0.1359], ["Mo", 0.4647, 0.2886, 0.0763], ["S", 0.131, 0.9541, 0.017], ["S", 0.1308, 0.9552, 0.1351], ["Mo", 0.6312, 0.6211, 0.0767], ["S", 0.2981, 0.2889, 0.0172], ["S", 0.2976, 0.2879, 0.1353], ["Mo", 0.7979, 0.9547, 0.0765], ["S", 0.465, 0.6214, 0.0175], ["S", 0.4646, 0.621, 0.1358], ["Mo", 0.6314, 0.1211, 0.0763], ["S", 0.2975, 0.7868, 0.0185], ["S", 0.2982, 0.7876, 0.1351], ["Mo", 0.7969, 0.454, 0.0769], ["S", 0.465, 0.1219, 0.0173], ["S", 0.4653, 0.1224, 0.1351], ["Mo", 0.9642, 0.7878, 0.0765], ["S", 0.6316, 0.4551, 0.0175], ["S", 0.6304, 0.4542, 0.1359], ["Mo", 0.9645, 0.288, 0.0765], ["S", 0.6312, 0.9542, 0.0174], ["S", 0.6316, 0.9549, 0.1357], ["O", 0.9942, 0.519, 0.3146], ["B", 0.9757, 0.3454, 0.5371], ["O", 0.158, 0.3351, 0.7772], ["B", 0.6163, 0.0199, 0.8415], ["O", 0.9692, 0.2229, 0.5576], ["B", 0.002, 0.7104, 0.9077], ["B", 0.6829, 0.8583, 0.6365], ["O", 0.8548, 0.561, 0.5915], ["O", 0.4179, 0.0577, 0.6313], ["O", 0.6143, 0.4372, 0.7106], ["O", 0.3054, 0.8297, 0.8046], ["B", 0.7879, 0.7625, 0.3852], ["B", 0.9604, 0.1758, 0.6046], ["O", 0.6555, 0.4324, 0.4032], ["O", 0.9625, 0.4309, 0.5764], ["B", 0.8264, 0.4111, 0.5915], ["B", 0.2087, 0.5524, 0.6438], ["O", 0.2405, 0.9, 0.4088], ["O", 0.2119, 0.2349, 0.4916], ["Ga", 0.0526, 0.6287, 0.5939], ["O", 0.1311, 0.9198, 0.5064], ["O", 0.7455, 0.058, 0.8082], ["O", 0.238, 0.482, 0.6788], ["O", 0.226, 0.452, 0.3104], ["B", 0.1127, 0.8804, 0.7189], ["O", 0.167, 0.123, 0.4065], ["O", 0.3012, 0.9526, 0.2374], ["O", 0.7854, 0.3173, 0.3385], ["O", 0.8628, 0.3021, 0.4985], ["B", 0.4757, 0.1045, 0.4993], ["O", 0.2129, 0.0681, 0.6264], ["O", 0.1007, 0.4283, 0.5058], ["O", 0.388, 0.4326, 0.626], ["B", 0.2844, 0.4342, 0.798], ["O", 0.2791, 0.7242, 0.369], ["O", 0.7142, 0.3135, 0.5615], ["O", 0.1897, 0.2456, 0.6709], ["O", 0.9298, 0.3731, 0.8061], ["Ga", 0.8311, 0.005, 0.4424], ["B", 0.7506, 0.8701, 0.5462], ["B", 0.7023, 0.9125, 0.8026], ["B", 0.4538, 0.1684, 0.5984], ["O", 0.1846, 0.132, 0.7659], ["B", 0.3806, 0.976, 0.8093], ["O", 0.3076, 0.0457, 0.8066], ["B", 0.2739, 0.8536, 0.2734], ["O", 0.4641, 0.249, 0.3621], ["O", 0.4365, 0.2377, 0.7519], ["B", 0.472, 0.4547, 0.8557], ["O", 0.8924, 0.7117, 0.9018], ["O", 0.3251, 0.5704, 0.7951], ["B", 0.3376, 0.4625, 0.4123], ["B", 0.2884, 0.0189, 0.6519], ["O", 0.0327, 0.2197, 0.335], ["O", 0.4466, 0.6863, 0.5269], ["B", 0.1392, 0.1357, 0.6388], ["O", 0.7621, 0.6786, 0.4267], ["Ga", 0.7558, 0.4055, 0.7131], ["O", 0.5011, 0.2975, 0.6194], ["O", 0.7161, 0.9202, 0.5874], ["O", 0.8003, 0.7822, 0.5456], ["O", 0.654, 0.6171, 0.2594], ["O", 0.6518, 0.0591, 0.891], ["B", 0.6454, 0.6022, 0.3106], ["Ga", 0.4591, 0.6164, 0.5921], ["O", 0.7189, 0.9171, 0.4994], ["O", 0.3913, 0.1291, 0.4639], ["O", 0.3817, 0.6008, 0.4079], ["O", 0.3348, 0.7158, 0.9001], ["Ga", 0.6313, 0.2475, 0.3739], ["O", 0.3896, 0.4123, 0.717], ["O", 0.7626, 0.852, 0.7794], ["B", 0.7199, 0.5401, 0.4387], ["B", 0.5796, 0.9861, 0.4031], ["B", 0.9735, 0.5026, 0.7852], ["B", 0.163, 0.3103, 0.3153], ["O", 0.6197, 0.1795, 0.4873], ["O", 0.2412, 0.9356, 0.6936], ["O", 0.1644, 0.7111, 0.5408], ["O", 0.3317, 0.9281, 0.9094], ["O", 0.1255, 0.6106, 0.6527], ["B", 0.5182, 0.4026, 0.3757], ["O", 0.1982, 0.364, 0.422], ["B", 0.4779, 0.3622, 0.7254], ["O", 0.4984, 0.8462, 0.4222], ["O", 0.4275, 0.9522, 0.5052], ["B", 0.3131, 0.1458, 0.7748], ["O", 0.0987, 0.8047, 0.7614], ["B", 0.7315, 0.2691, 0.515], ["O", 0.51, 0.5917, 0.8711], ["O", 0.5789, 0.8573, 0.8309], ["B", 0.4896, 0.41, 0.606], ["B", 0.2639, 0.7835, 0.9078], ["B", 0.832, 0.2634, 0.6658], ["O", 0.9699, 0.4432, 0.3996], ["O", 0.9031, 0.2089, 0.6453], ["O", 0.9053, 0.5274, 0.7473], ["O", 0.5686, 0.5161, 0.5723], ["O", 0.4253, 0.1496, 0.5474], ["O", 0.2638, 0.9001, 0.3218], ["O", 0.8012, 0.3629, 0.6458], ["Ga", 0.8747, 0.2162, 0.7715], ["O", 0.9954, 0.1697, 0.4461], ["O", 0.0948, 0.6153, 0.8051], ["O", 0.5541, 0.4038, 0.8717], ["Ga", 0.3252, 0.1003, 0.3989], ["O", 0.7185, 0.0553, 0.4109], ["O", 0.2404, 0.2462, 0.3019], ["B", 0.917, 0.424, 0.3508], ["B", 0.2595, 0.8398, 0.3665], ["O", 0.2685, 0.6969, 0.4591], ["O", 0.7413, 0.5103, 0.4861], ["O", 0.7617, 0.9328, 0.6758], ["O", 0.428, 0.4135, 0.4108], ["Ga", 0.8749, 0.9326, 0.7238], ["Ga", 0.0183, 0.3518, 0.4418], ["Ga", 0.0315, 0.0573, 0.3516], ["O", 0.3555, 0.3819, 0.8268], ["O", 0.738, 0.7198, 0.3385], ["B", 0.1516, 0.2175, 0.4436], ["O", 0.5186, 0.0547, 0.3823], ["O", 0.0083, 0.8989, 0.701], ["Ga", 0.2463, 0.1028, 0.511], ["O", 0.0279, 0.9344, 0.3074], ["O", 0.7819, 0.2385, 0.7154], ["O", 0.2577, 0.7261, 0.2642], ["O", 0.5671, 0.7307, 0.6411], ["B", 0.2986, 0.3923, 0.6748], ["O", 0.2677, 0.5687, 0.5949], ["O", 0.5198, 0.0474, 0.8173], ["O", 0.9719, 0.1271, 0.7486], ["B", 0.1143, 0.2022, 0.7617], ["O", 0.8719, 0.9089, 0.394], ["Ga", 0.4102, 0.6959, 0.8434], ["Ga", 0.5242, 0.8562, 0.4938], ["O", 0.0171, 0.0909, 0.6131], ["O", 0.5457, 0.4786, 0.3299], ["Ga", 0.228, 0.839, 0.4835], ["Ga", 0.2454, 0.602, 0.5236], ["Ga", 0.1789, 0.5851, 0.3098], ["O", 0.1176, 0.7065, 0.9133], ["B", 0.3459, 0.7046, 0.414], ["B", 0.1644, 0.7499, 0.7883], ["Ga", 0.7498, 0.5994, 0.5444], ["H", 0.106, 0.9814, 0.2844], ["H", 0.307, 0.9177, 0.2046], ["H", 0.3376, 0.312, 0.2942], ["H", 0.7298, 0.7083, 0.2499], ["H", 0.5729, 0.0495, 0.9102], ["H", 0.5982, 0.6388, 0.8893], ["H", 0.5279, 0.3119, 0.8589], ["H", 0.2732, 0.9665, 0.919]]}, "definitions": "The barrier for holes is the channel's valence edge less the insulator's, and that for electrons is the insulator's conduction edge less the channel's. By our own rule, the glass's valence edge passes over one filled level for every 20 anions, which in oxides usually puts it 0.2 to 0.7 eV under the highest, and with nitrogen can put it further. Its conduction edge passes over up to as many empty levels that are spread over fewer than ten atoms.", "run_times": ["r²SCAN and HSE06 on the channel in our DFT code, 2 runs (3 to 12 atoms): 8 to 30 s each on 16 vCPUs (AMD EPYC, Intel Xeon).", "melt, quench and vibrations of the glass with PET-MAD, 6 runs (125 atoms): 2,180 to 3,093 s each on 4 vCPUs (AMD EPYC).", "r²SCAN relaxation of the glass in our DFT code, 6 runs (125 atoms): 155 to 1,099 s each on 16 vCPUs (AMD EPYC, Intel Xeon).", "levels of the glass in our DFT code, once with HSE06 and twice with dielectric-dependent PBE0, 6 runs (125 atoms): 284 to 524 s each on 16 vCPUs (AMD EPYC).", "melt and quench of the film with PET-MAD, 16 runs (152 atoms): 1,976 to 7,142 s each on 4 vCPUs (AMD EPYC).", "relaxation of the sheet on the film with PET-MAD and D3, 16 runs (188 atoms): 478 to 788 s each on 4 vCPUs (AMD EPYC, Intel Xeon).", "r²SCAN+rVV10 relaxation of the stack in our DFT code, 16 runs (188 atoms): 61 to 130 s each on 16 vCPUs (AMD EPYC)."]}